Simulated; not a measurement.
{"formula": "Sr2Ni3CuGe4", "space_group": "P-4m2", "property": "plasma frequency and Fermi velocity", "method": {"name": "r²SCAN", "program": "The DFT code and BoltzTraP2 26.3.1", "known_error": "In our tests on 28 metals, its plasma frequencies missed the measured ones by 13% in the median and were mostly too high, most of all in the magnets Fe and FeSn, at 1.7 and 2.6 times the measured."}, "notes": ["BoltzTraP2 interpolated the bands from 720 irreducible k-points. The sums over the Fermi surface are at 300 K, without spin–orbit coupling. The plasma frequency is Drude's, unscreened. All electrons are taken to have one mean free path λ, which isn't calculated. Correlations that make electrons heavier are left out."], "values": {"plasma_frequency_eV": 4.67, "rms_fermi_velocity_1e5_m_per_s": 5.39, "resistivity_times_mean_free_path_1e-16_ohm_m2": 12.8, "lowest_plasma_frequency_eV": 3.58, "highest_plasma_frequency_eV": 5.13, "resistivity_times_mean_free_path_along_best_axis_1e-16_ohm_m2": 10.3, "resistivity_times_mean_free_path_along_worst_axis_1e-16_ohm_m2": 25.0}, "structure": {"cell": {"a": 4.22, "c": 9.817}, "sites": [["Sr", "2g", 0, 0.5, 0.2499], ["Ni", "1a", 0, 0, 0], ["Ni", "2g", 0, 0.5, 0.6208], ["Cu", "1b", 0.5, 0.5, 0], ["Ge", "1c", 0.5, 0.5, 0.5], ["Ge", "1d", 0, 0, 0.5], ["Ge", "2g", 0, 0.5, 0.8746]], "relaxed_in": "r²SCAN", "starting_structure": "a calculated one from the Alexandria database"}, "ground_state": {"method": "r²SCAN", "program": "dft", "energy_above_hull_meV_per_atom": 45, "magnetic_order": "none"}, "notes_on_the_results": {"notes": ["The plasma frequency is 5.13 eV in the ab plane and 3.58 along c, with a root mean square of 4.67. On their own k-mesh, these sums have 0.50 states per eV and atom at the Fermi level.", "The resistivity times λ is 10.3 × 10⁻¹⁶ Ω m² in the ab plane and 25.0 along c, with a harmonic mean of 12.8."]}, "run_times": {"this_property": ["r²SCAN single point with band energies (10 atoms, 256 k-points, bands at 56 k-points): 29 s on 4 vCPUs (AMD EPYC).", "r²SCAN single point with band energies, 6 runs (10 atoms, 256 k-points): from 16 s (bands at 126 k-points) to 40 s (bands at 320 k-points) on 16 vCPUs (AMD EPYC), summing to 2.9 min.", "BoltzTraP2, band interpolation and Boltzmann transport, 4 runs (10 atoms, 8 bands): from 6 s (56 irreducible k-points) to 9 s (720 irreducible k-points) on 4 vCPUs, summing to 28 s.", "Together these used 49 vCPU-minutes."]}}